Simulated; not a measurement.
{"subject": "A step of wet etching: the Si–O bond of Si(OH)₂F–OSiH₃, attacked in water by water, helped by F⁻, with 3 further water molecules", "context": "The cluster is a free molecule that stands for one site of SiO₂, with no lattice to hold it. The etchant is met in ammonium fluoride. Clusters and etchants are crossed systematically, so this needn't be a workable etch, and one step's rate isn't a film's etch rate.", "cluster_smiles": "O[Si:1](O)(F)[O:2][SiH3]", "etchant_smiles": "[OH2:3].[F-]", "numbered_atoms": "1 is the centre, 2 leaves it, and 3 or an atom like it attacks. Protons on N, O, S and halogens are free to move, so the names are of the starting forms.", "total_charge": -1, "method": {"search": "A learned potential (OrbMol-v2), with a correction for the solvent that we fitted to DFT, searched at random for the complexes, intermediates and saddles, with protons passing directly or by way of the other molecules. It kept only paths on which the named etchant breaks the named bond, though a water may bind the centre too, and which leave the cluster's other bonds whole. So an attack by another of the molecules, on another bond or on a capping group may be faster. Most of that search ran on a quicker network that we taught to copy the potential, which then refined the lowest. All structures are closed shells, so no path by way of radicals, or of the solid's own electrons and holes, was searched.", "structures_and_vibrations": "B3LYP-D4 in PySCF, in a C-PCM continuum of water with SMD's radii (but at least 2 Å for metals), then converged the lowest candidates, followed each saddle downhill to both its ends by relaxations in short steps, and gave the vibrations, by differences of its forces. Its basis is def2-SVP on H to F, and def2-TZVP on heavier atoms without the main groups' f functions, with diffuse functions on N, chalcogens and halogens. Every structure, vibration and energy here is from DFT or beyond. ", "energies": "Final energies are single points by PySCF, in the def2-TZVPD basis with density fitting, in SMD's continuum of water at 25 °C, with SMD18's radii for Br and I and at least 2 Å for each metal. Elements past Kr have def2's scalar-relativistic core potentials, and there is no other relativity, no spin–orbit coupling and no counterpoise correction. The second continuum is C-PCM, with 1.2 times the van der Waals radii (1.32 Å for H, and at least 2.4 Å for metals) and no surface tensions. The values in a vacuum are on the same structures. There most ions with two or more negative charges don't bind their last electrons, which only the basis holds in. CCSD(T) is a composite estimate of its basis limit in a vacuum, with ωB97M-V's solvation energy added: Hartree–Fock in quadruple zeta, MP2's correlation extrapolated from triple and quadruple zeta (both by PySCF), and Psi4's DLPNO-CCSD(T) less its local MP2 in triple zeta, with its normal cut-offs, but for a tight one on pairs and looser ones on triples. The bases are jun-cc-pV(n+d)Z for H, B to F and Al to Cl, cc-pwCVnZ for the d block, and aug-cc-pwCVnZ less its highest diffuse shell for the heavier p block, with core potentials from Cu on. The d block's outer cores and the heavier p block's d shells are correlated, and other cores are frozen. On 14 small reactions of ours, the local approximation was 0.014 eV (0.6% of their mean size) from canonical CCSD(T) on average, and at most 0.04 eV (3%), and bound every complex a little too weakly.", "charges_and_bond_orders": "Charges, Wiberg's bond orders (both in intrinsic atomic orbitals) and frontier levels are ωB97M-V's in SMD. Atoms are numbered by their lines in that point's own structure, and angles are in degrees.", "free_energies": "A free energy adds to each method's energy the zero-point and thermal terms of a rigid rotor and harmonic oscillator, with Grimme's free-rotor entropy for soft modes, at 1 mol/L. Each state is the lowest arrangement that was found for it, with no symmetry number or entropy of conformers, so values are for one bond. Changes of conformer and of hydrogen bonds, the moves of protons away from an intermediate's centre or within the reactants' and products' complexes, and a metal's uptake of water are all taken to be fast.", "barriers_and_rates": "The barrier is the largest rise in free energy along the path, from the separate reactants, their complex, or any intermediate that is reached before that rise's top. B3LYP-D4, with estimated thermal terms, judges which minima off the path are so reached. But where such a minimum seemed deep enough to raise the barrier, and its way in lay within about 30 kJ/mol of that top, ωB97M-V at 25 °C settles it for all methods. Every method's barrier is along the path that is lowest by ωB97M-V, which needn't be its own lowest. Rates are Eyring's, with no tunnelling or recrossing. The continuum is that of pure water at 25 °C at every temperature, which is a rough stand-in for a hot or concentrated bath, and its own entropy is counted in the energy. Bringing molecules together costs a gas's entropy here, so a barrier from the separate reactants probably grows too fast with temperature, by roughly 15 kJ/mol in 100 K, and these rates give no reliable activation energy."}, "known_errors": "These calculations missed their check against measurements, in every method. On 31 measured rates of molecules in water, ωB97M-V's barriers are 13 kJ/mol (17%) off on average, which is over a hundredfold in rate. It orders 49 of 53 clearly different pairs of molecules' rates rightly, but its differences are about as far off as the measured ones are large. Against 19 etch rates of Si, Ge and their compounds, each taken as one site's barrier, it's 27 kJ/mol (30%) off, and orders only 16 of 21 clear pairs rightly, so it doesn't predict selectivities. Its 22 activation energies are 30 kJ/mol (51%) too low on average. No molecule tested an oxidation, fluoride's attack on Si, or any bond of Si or Ge but Si–O, and nothing tested HfO₂, ZrO₂, a low-k film or any III–V compound but AlN. For Si–O bonds, ωB97M-V's barriers are 13 kJ/mol (19%) too high on average for four methylsiloxanes with H₃O⁺ and OH⁻, but 30 (30%) too low against six etch rates of silica. Water's own path also runs in such a bath, so a barrier above water's doesn't mean that this etchant slows the step. In our own tests, three new searches in place of the one, with an earlier and less thorough way of following them up, moved 102 barriers by 4 kJ/mol (6%) on average, 13 of them by over 10, and by at most 26. Converging and vibrating the structures again in a triple-zeta basis on every atom moved 21 smaller cases' barriers by 1.2 kJ/mol (1.4%) on average, and by at most 4. The forces leave out the grid's response. Adding it, on a finer grid, moved 34 structures' free energies by 0.3 kJ/mol on average (0.4% of a typical barrier), and by at most 3.", "separate_reactants": {"about": "The zero of every level is the cluster alone at 1 mol/L, and the etchant together with its waters at 1 mol/L, each in the continuum. The etchant's waters are arranged as in a further search, for forms with fewer hydrogen bonds, whose softer vibrations lower the free energy. ", "cluster": {"centre": "Si2", "centre's_charge": 2.03, "centre's_neighbours": [{"atoms": "Si2–O5", "group": "O(Si), which leaves", "length_ang": 1.601, "bond_order": 0.75, "charge": -1.02, "hydrogen_bonds_accepted": 0}, {"atoms": "Si2–O1", "group": "OH", "length_ang": 1.622, "bond_order": 0.77, "charge": -0.91, "hydrogen_bonds_accepted": 0, "angle_from_the_leaving_atom": 113}, {"atoms": "Si2–O3", "group": "OH", "length_ang": 1.62, "bond_order": 0.77, "charge": -0.91, "hydrogen_bonds_accepted": 0, "angle_from_the_leaving_atom": 109}, {"atoms": "Si2–F4", "group": "F", "length_ang": 1.611, "bond_order": 0.62, "charge": -0.59, "hydrogen_bonds_accepted": 0, "angle_from_the_leaving_atom": 107}], "highest_filled_eV": -11.373, "lowest_empty_eV": 0.613, "imaginary_modes_counted_as_real_per_cm": ["38i"]}, "etchant_with_its_waters": {"molecules": "F⁻ + 4 H₂O", "highest_filled_eV": -11.175, "imaginary_modes_counted_as_real_per_cm": ["52i", "10i"]}}, "mechanism": "associative: the centre takes a new group, and the bond breaks afterwards", "lowest_path_found": [{"point": "the reactants' complex", "molecules": "Si₂H₅O₃F + F⁻ + 4 H₂O", "free_energy_at_25_C_kJ_per_mol": {"ωB97M-V": 19.5, "PBE0-D3(BJ)": 9.9, "r²SCAN-D4": 7.0, "LC-ωPBE-D3(BJ)": 21.4, "CCSD(T)": 25.4, "ωB97M-V in C-PCM": 9.6}, "energy_without_thermal_terms_by_ωB97M-V_kJ_per_mol": -65.2, "centre": "Si2", "centre's_charge": 1.99, "centre's_neighbours": [{"atoms": "Si2–O5", "group": "O(Si), which leaves", "length_ang": 1.624, "bond_order": 0.71, "charge": -1.03, "hydrogen_bonds_accepted": 0}, {"atoms": "Si2–O1", "group": "OH", "length_ang": 1.612, "bond_order": 0.81, "charge": -0.96, "hydrogen_bonds_accepted": 0, "angle_from_the_leaving_atom": 112}, {"atoms": "Si2–O3", "group": "OH", "length_ang": 1.614, "bond_order": 0.8, "charge": -0.95, "hydrogen_bonds_accepted": 0, "angle_from_the_leaving_atom": 111}, {"atoms": "Si2–F4", "group": "F", "length_ang": 1.614, "bond_order": 0.61, "charge": -0.59, "hydrogen_bonds_accepted": 0, "angle_from_the_leaving_atom": 107}]}, {"point": "saddle 1", "what": "Between the two ends of its descents, Si2–O7 forms.", "unstable_mode_per_cm": "130i", "that_mode_mostly_changes": ["Si2–O7"], "free_energy_at_25_C_kJ_per_mol": {"ωB97M-V": 48.8, "PBE0-D3(BJ)": 49.0, "r²SCAN-D4": 41.1, "LC-ωPBE-D3(BJ)": 55.4, "CCSD(T)": 58.3, "ωB97M-V in C-PCM": 39.5}, "energy_without_thermal_terms_by_ωB97M-V_kJ_per_mol": -38.8, "centre": "Si2", "centre's_charge": 1.94, "centre's_neighbours": [{"atoms": "Si2–O5", "group": "O(Si), which leaves", "length_ang": 1.639, "bond_order": 0.68, "charge": -1.03, "hydrogen_bonds_accepted": 0}, {"atoms": "Si2–O1", "group": "OH", "length_ang": 1.624, "bond_order": 0.8, "charge": -0.94, "hydrogen_bonds_accepted": 0, "angle_from_the_leaving_atom": 118}, {"atoms": "Si2–O3", "group": "OH", "length_ang": 1.65, "bond_order": 0.74, "charge": -0.92, "hydrogen_bonds_accepted": 0, "angle_from_the_leaving_atom": 118}, {"atoms": "Si2–F4", "group": "F", "length_ang": 1.662, "bond_order": 0.54, "charge": -0.63, "hydrogen_bonds_accepted": 0, "angle_from_the_leaving_atom": 98}, {"atoms": "Si2–O7", "group": "OH₂", "length_ang": 2.232, "bond_order": 0.23, "charge": -0.76, "hydrogen_bonds_accepted": 0, "angle_from_the_leaving_atom": 81}], "other_imaginary_modes_counted_as_real_per_cm": ["4i"]}, {"point": "intermediate 1", "what": "an adduct", "molecules": "Si₂H₇O₄F + F⁻ + 3 H₂O", "free_energy_at_25_C_kJ_per_mol": {"ωB97M-V": 48.2, "PBE0-D3(BJ)": 46.9, "r²SCAN-D4": 37.8, "LC-ωPBE-D3(BJ)": 52.2, "CCSD(T)": 58.3, "ωB97M-V in C-PCM": 40.4}, "energy_without_thermal_terms_by_ωB97M-V_kJ_per_mol": -45.6, "centre": "Si2", "centre's_charge": 1.91, "centre's_neighbours": [{"atoms": "Si2–O5", "group": "O(Si), which leaves", "length_ang": 1.663, "bond_order": 0.66, "charge": -1.03, "hydrogen_bonds_accepted": 0}, {"atoms": "Si2–O1", "group": "OH", "length_ang": 1.647, "bond_order": 0.76, "charge": -0.95, "hydrogen_bonds_accepted": 0, "angle_from_the_leaving_atom": 118}, {"atoms": "Si2–O3", "group": "OH", "length_ang": 1.671, "bond_order": 0.71, "charge": -0.92, "hydrogen_bonds_accepted": 0, "angle_from_the_leaving_atom": 121}, {"atoms": "Si2–F4", "group": "F", "length_ang": 1.714, "bond_order": 0.49, "charge": -0.64, "hydrogen_bonds_accepted": 0, "angle_from_the_leaving_atom": 93}, {"atoms": "Si2–O7", "group": "OH₂", "length_ang": 1.902, "bond_order": 0.39, "charge": -0.72, "hydrogen_bonds_accepted": 0, "angle_from_the_leaving_atom": 86}]}, {"point": "saddle 2", "what": "Between the two ends of its descents, H24 moves from O11 to F8.", "unstable_mode_per_cm": "19i", "that_mode_mostly_changes": ["O11–H24", "F8–H24"], "free_energy_at_25_C_kJ_per_mol": {"ωB97M-V": 51.7, "PBE0-D3(BJ)": 51.0, "r²SCAN-D4": 42.2, "LC-ωPBE-D3(BJ)": 54.1, "CCSD(T)": 60.9, "ωB97M-V in C-PCM": 46.9}, "energy_without_thermal_terms_by_ωB97M-V_kJ_per_mol": -37.5, "note": "By ωB97M-V, with the thermal terms, it lies under a neighbouring minimum, and so is no barrier from that side.", "centre": "Si2", "centre's_charge": 1.91, "centre's_neighbours": [{"atoms": "Si2–O5", "group": "O(Si), which leaves", "length_ang": 1.683, "bond_order": 0.64, "charge": -1.01, "hydrogen_bonds_accepted": 1}, {"atoms": "Si2–O1", "group": "OH", "length_ang": 1.688, "bond_order": 0.67, "charge": -0.89, "hydrogen_bonds_accepted": 1, "angle_from_the_leaving_atom": 116}, {"atoms": "Si2–O3", "group": "OH", "length_ang": 1.669, "bond_order": 0.72, "charge": -0.91, "hydrogen_bonds_accepted": 0, "angle_from_the_leaving_atom": 121}, {"atoms": "Si2–F4", "group": "F", "length_ang": 1.729, "bond_order": 0.48, "charge": -0.64, "hydrogen_bonds_accepted": 0, "angle_from_the_leaving_atom": 91}, {"atoms": "Si2–O11", "group": "OH₂", "length_ang": 1.793, "bond_order": 0.5, "charge": -0.81, "hydrogen_bonds_accepted": 0, "angle_from_the_leaving_atom": 92}], "other_changing_bonds": [{"atoms": "F8–H24", "length_ang": 1.134, "bond_order": 0.41}, {"atoms": "O11–H24", "length_ang": 1.213, "bond_order": 0.42}]}, {"point": "intermediate 2", "what": "an adduct", "molecules": "Si₂H₆O₄F⁻ + HF + 3 H₂O", "free_energy_at_25_C_kJ_per_mol": {"ωB97M-V": 52.1, "PBE0-D3(BJ)": 52.1, "r²SCAN-D4": 45.7, "LC-ωPBE-D3(BJ)": 56.5, "CCSD(T)": 58.0, "ωB97M-V in C-PCM": 39.1}, "energy_without_thermal_terms_by_ωB97M-V_kJ_per_mol": -39.3, "centre": "Si2", "centre's_charge": 1.91, "centre's_neighbours": [{"atoms": "Si2–O5", "group": "O(Si), which leaves", "length_ang": 1.748, "bond_order": 0.54, "charge": -1.02, "hydrogen_bonds_accepted": 1}, {"atoms": "Si2–O1", "group": "OH", "length_ang": 1.681, "bond_order": 0.69, "charge": -0.91, "hydrogen_bonds_accepted": 0, "angle_from_the_leaving_atom": 90}, {"atoms": "Si2–O3", "group": "OH", "length_ang": 1.691, "bond_order": 0.67, "charge": -0.89, "hydrogen_bonds_accepted": 1, "angle_from_the_leaving_atom": 90}, {"atoms": "Si2–F4", "group": "F", "length_ang": 1.741, "bond_order": 0.48, "charge": -0.66, "hydrogen_bonds_accepted": 0, "angle_from_the_leaving_atom": 180}, {"atoms": "Si2–O11", "group": "OH", "length_ang": 1.691, "bond_order": 0.65, "charge": -0.84, "hydrogen_bonds_accepted": 1, "angle_from_the_leaving_atom": 93}]}, {"point": "saddle 3", "what": "Between the two ends of its descents, Si2–O5 breaks and H24 moves from F8 to O5.", "unstable_mode_per_cm": "74i", "that_mode_mostly_changes": ["F8–H24", "O5–H24"], "free_energy_at_25_C_kJ_per_mol": {"ωB97M-V": 56.6, "PBE0-D3(BJ)": 58.3, "r²SCAN-D4": 49.6, "LC-ωPBE-D3(BJ)": 60.5, "CCSD(T)": 65.0, "ωB97M-V in C-PCM": 49.5}, "energy_without_thermal_terms_by_ωB97M-V_kJ_per_mol": -22.3, "centre": "Si2", "centre's_charge": 1.91, "centre's_neighbours": [{"atoms": "Si2–O5", "group": "OH(Si), which leaves", "length_ang": 1.911, "bond_order": 0.39, "charge": -0.92, "hydrogen_bonds_accepted": 0}, {"atoms": "Si2–O1", "group": "OH", "length_ang": 1.664, "bond_order": 0.7, "charge": -0.93, "hydrogen_bonds_accepted": 0, "angle_from_the_leaving_atom": 85}, {"atoms": "Si2–O3", "group": "OH", "length_ang": 1.659, "bond_order": 0.73, "charge": -0.95, "hydrogen_bonds_accepted": 0, "angle_from_the_leaving_atom": 91}, {"atoms": "Si2–F4", "group": "F", "length_ang": 1.7, "bond_order": 0.5, "charge": -0.66, "hydrogen_bonds_accepted": 0, "angle_from_the_leaving_atom": 178}, {"atoms": "Si2–O9", "group": "OH", "length_ang": 1.673, "bond_order": 0.7, "charge": -0.93, "hydrogen_bonds_accepted": 0, "angle_from_the_leaving_atom": 89}], "other_changing_bonds": [{"atoms": "O5–H24", "length_ang": 1.181, "bond_order": 0.44}, {"atoms": "F8–H24", "length_ang": 1.159, "bond_order": 0.39}]}, {"point": "the products' complex", "molecules": "SiH₃O₃F + SiH₄O + F⁻ + 3 H₂O", "free_energy_at_25_C_kJ_per_mol": {"ωB97M-V": 33.4, "PBE0-D3(BJ)": 23.6, "r²SCAN-D4": 17.0, "LC-ωPBE-D3(BJ)": 37.1, "CCSD(T)": 41.0, "ωB97M-V in C-PCM": 22.8}, "energy_without_thermal_terms_by_ωB97M-V_kJ_per_mol": -56.2, "centre": "Si2", "centre's_charge": 1.99, "centre's_neighbours": [{"atoms": "Si2–O5", "group": "OH(Si), which leaves", "length_ang": 3.577, "bond_order": 0, "charge": -0.91, "hydrogen_bonds_accepted": 1}, {"atoms": "Si2–O1", "group": "OH", "length_ang": 1.623, "bond_order": 0.78, "charge": -0.94, "hydrogen_bonds_accepted": 0}, {"atoms": "Si2–O3", "group": "OH", "length_ang": 1.615, "bond_order": 0.81, "charge": -0.96, "hydrogen_bonds_accepted": 0}, {"atoms": "Si2–F4", "group": "F", "length_ang": 1.614, "bond_order": 0.61, "charge": -0.59, "hydrogen_bonds_accepted": 0}, {"atoms": "Si2–O10", "group": "OH", "length_ang": 1.632, "bond_order": 0.75, "charge": -0.92, "hydrogen_bonds_accepted": 1}]}], "barrier": {"at_25_C_kJ_per_mol": {"ωB97M-V": 56.6, "PBE0-D3(BJ)": 58.3, "r²SCAN-D4": 49.6, "LC-ωPBE-D3(BJ)": 60.5, "CCSD(T)": 65.0, "ωB97M-V in C-PCM": 49.5}, "range_over_the_methods_kJ_per_mol": 15.5, "that_range_as_percent_of_ωB97M-V's_barrier": 27, "by_ωB97M-V_it_runs": "from the separate reactants to saddle 3", "its_parts_by_ωB97M-V_kJ_per_mol": {"energy_in_a_vacuum": -37.4, "the_continuum": 15.1, "zero_point_energy": 10.2, "thermal_enthalpy": -8.3, "minus_T_times_entropy": 77.0}, "the_same_rise_by_the_structures'_B3LYP-D4_kJ_per_mol": 64.9}, "rates": [{"celsius": 25, "barrier_by_ωB97M-V_kJ_per_mol": 56.6, "log10_of_the_rate_per_second_with_1_mol_per_L_of_etchant": {"ωB97M-V": 2.9, "PBE0-D3(BJ)": 2.6, "r²SCAN-D4": 4.1, "LC-ωPBE-D3(BJ)": 2.2, "CCSD(T)": 1.4, "ωB97M-V in C-PCM": 4.1}, "log10_of_the_dilute_rate_constant_from_the_separate_reactants_by_ωB97M-V_L_per_mol_s": 2.9}, {"celsius": 80, "barrier_by_ωB97M-V_kJ_per_mol": 69.8, "log10_of_the_rate_per_second_with_1_mol_per_L_of_etchant": {"ωB97M-V": 2.6, "PBE0-D3(BJ)": 2.3, "r²SCAN-D4": 3.6, "LC-ωPBE-D3(BJ)": 2.0, "CCSD(T)": 1.3, "ωB97M-V in C-PCM": 3.6}}], "net_reaction": {"about": "That bond's reaction with the neutral reagent, between separate molecules in the continuum with no explicit water, each at 1 mol/L but for water, which is pure. Against eight measured equilibria, ωB97M-V's net reactions are 28 kJ/mol (109%) too favourable for the four in which HF replaces a borate's OH, and 6 (47%) off on average for the rest.", "smiles": "O + O[Si](O)(F)O[SiH3] >> O[SiH3] + O[Si](O)(O)F", "free_energy_at_25_C_kJ_per_mol": {"ωB97M-V": 3.5, "PBE0-D3(BJ)": 3.8, "r²SCAN-D4": 2.5, "LC-ωPBE-D3(BJ)": 5.3, "CCSD(T)": 6.0, "ωB97M-V in C-PCM": 4.3}, "energy_without_thermal_terms_by_ωB97M-V_kJ_per_mol": 18.3}, "other_saddles_or_held_points": {"about": "These are the structures' own B3LYP-D4 energies, with no thermal terms, above the reactants' complex. None is on the paths above.", "list": [{"between": ["the products' complex", "an adduct"], "is_a_saddle": true, "energy_kJ_per_mol": 50.5, "changing_bonds_ang": ["Si–O 2.21"]}]}, "starts_in_the_search": 9959, "doubts": ["Some of these results are doubtful; see the notes after them."], "series": ["Si–OSiH₃, with OH or F on the centre, in which what changes is the number of F groups on the centre", "Si(OH)₂F–OSiH₃ with each etchant"], "structures_ang": {"the separate cluster": ["O -0.941 -0.602 2.108", "Si -0.196 0.343 1.020", "O 1.367 0.497 1.417", "F -0.907 1.789 1.046", "O -0.298 -0.211 -0.478", "Si 0.208 -0.415 -2.037", "H -1.900 -0.738 2.070", "H 1.624 0.772 2.311", "H -0.472 0.583 -2.893", "H -0.159 -1.785 -2.459", "H 1.676 -0.231 -2.105"], "the reactants' complex": ["O -2.057 0.224 -1.326", "Si -1.740 -1.234 -0.717", "O -0.608 -2.100 -1.477", "F -3.100 -2.080 -0.920", "O -1.440 -1.176 0.878", "Si -1.758 -0.446 2.320", "O 1.866 -1.258 -1.379", "F -0.348 2.019 -1.106", "O 1.567 1.161 -2.636", "O 0.946 1.860 1.131", "O 2.153 -0.567 1.275", "H -1.367 0.971 -1.236", "H 0.354 -1.792 -1.445", "H -2.060 0.991 2.113", "H -2.920 -1.109 2.959", "H -0.563 -0.592 3.181", "H 1.836 -0.383 -1.841", "H 2.009 -1.036 -0.426", "H 2.318 1.766 -2.548", "H 0.847 1.548 -2.064", "H 0.366 2.154 1.848", "H 0.405 1.939 0.295", "H 1.669 0.299 1.291", "H 1.626 -1.162 1.829"], "saddle 1": ["O -1.946 0.407 -0.419", "Si -1.549 -1.149 -0.174", "O -1.742 -2.269 -1.370", "F -2.950 -1.570 0.614", "O -0.489 -1.498 1.027", "Si -0.415 -1.620 2.663", "O 0.358 -0.786 -1.276", "F -0.501 2.431 -1.007", "O 0.298 1.226 -3.122", "O 0.986 2.287 1.087", "O 2.370 0.084 0.342", "H -1.311 1.137 -0.676", "H -1.000 -2.317 -1.990", "H 1.012 -1.539 3.056", "H -1.168 -0.515 3.306", "H -0.975 -2.918 3.113", "H 0.355 -0.122 -2.011", "H 1.092 -0.509 -0.669", "H 1.188 1.516 -3.372", "H 0.030 1.807 -2.352", "H 0.417 2.403 0.269", "H 1.511 3.098 1.154", "H 1.927 0.901 0.692", "H 2.502 -0.484 1.116"], "intermediate 1": ["O -1.310 0.820 0.241", "Si -1.165 -0.821 0.235", "O -0.955 -1.668 1.660", "F -2.866 -1.026 0.295", "O -1.040 -1.579 -1.239", "Si -2.118 -2.162 -2.334", "O 0.735 -0.765 0.221", "F 0.546 2.544 -0.385", "O 1.794 0.730 -1.670", "O 1.802 2.802 1.832", "O 1.899 0.165 2.385", "H -0.544 1.420 0.037", "H -1.791 -1.924 2.074", "H -2.902 -3.293 -1.777", "H -3.053 -1.105 -2.794", "H -1.338 -2.649 -3.497", "H 1.158 -0.282 -0.554", "H 1.173 -0.420 1.062", "H 1.334 1.526 -1.264", "H 1.388 0.607 -2.541", "H 1.335 2.749 0.944", "H 2.675 3.175 1.644", "H 1.890 1.153 2.256", "H 1.352 0.003 3.169"], "saddle 2": ["O -0.517 -2.108 0.555", "Si 0.821 -1.088 0.428", "O 2.189 -1.247 1.371", "F 1.543 -2.177 -0.705", "O 0.729 0.106 -0.755", "Si 0.836 0.007 -2.401", "O -2.252 1.150 0.851", "F 1.232 1.734 2.713", "O -2.823 -1.087 -0.621", "O 1.064 2.786 0.165", "O 0.073 -0.006 1.646", "H -0.410 -2.922 0.040", "H 2.173 -0.782 2.219", "H 0.428 1.335 -2.922", "H 2.220 -0.274 -2.854", "H -0.084 -1.025 -2.938", "H -1.997 1.894 0.284", "H -2.557 0.443 0.231", "H -2.628 -1.008 -1.567", "H -2.021 -1.509 -0.233", "H 1.178 2.605 1.120", "H 0.912 1.891 -0.201", "H -0.791 0.399 1.370", "H 0.682 0.882 2.205"], "intermediate 2": ["O 0.106 2.422 -1.330", "Si 0.541 0.832 -1.000", "O 0.139 -0.435 -2.045", "F 2.025 1.067 -1.879", "O -0.954 0.598 -0.125", "Si -2.013 1.673 0.510", "O -1.331 -1.885 0.998", "F 3.887 0.380 0.625", "O 0.464 -0.613 2.637", "O 0.079 -3.047 -1.111", "O 1.483 0.468 0.355", "H 0.775 2.914 -1.828", "H 0.798 -0.542 -2.747", "H -2.947 0.906 1.376", "H -1.345 2.699 1.352", "H -2.819 2.364 -0.529", "H -0.867 -2.480 0.368", "H -1.290 -1.015 0.534", "H -0.054 -0.018 3.199", "H -0.205 -1.182 2.181", "H -0.472 -3.564 -1.717", "H 0.079 -2.133 -1.486", "H 1.033 0.163 1.183", "H 2.888 0.426 0.481"], "saddle 3": ["O -0.123 -1.618 -1.407", "Si 0.067 0.036 -1.421", "O -1.163 1.010 -0.882", "F -0.458 0.188 -3.030", "O 0.705 -0.187 0.367", "Si 0.293 -1.416 1.407", "O 0.790 2.857 2.635", "F 2.302 1.403 0.990", "O 1.531 0.737 -1.825", "O -1.317 -2.970 -3.526", "O -1.575 1.785 1.738", "H -0.551 -2.015 -2.198", "H -1.222 1.200 0.081", "H -1.169 -1.647 1.393", "H 0.697 -0.959 2.761", "H 1.011 -2.675 1.104", "H -1.022 -2.642 -4.390", "H 1.014 2.618 3.547", "H 1.427 2.353 2.073", "H 2.142 0.912 -1.094", "H -0.742 2.151 2.128", "H -2.276 -2.825 -3.531", "H -1.862 1.095 2.354", "H 1.501 0.609 0.725"], "the products' complex": ["O -1.807 1.269 0.681", "Si -1.876 -0.346 0.539", "O -1.503 -0.909 -0.928", "F -3.432 -0.689 0.795", "O 0.236 2.229 -0.767", "Si -0.006 2.648 -2.350", "O 0.467 -3.121 0.981", "F 0.838 -1.771 -1.192", "O 1.301 0.280 2.533", "O -1.007 -1.057 1.723", "O 1.955 0.371 -0.169", "H -1.067 1.714 0.187", "H -0.561 -1.256 -1.091", "H 1.093 3.514 -2.847", "H -0.086 1.441 -3.213", "H -1.286 3.391 -2.405", "H 0.680 -2.704 0.097", "H -0.010 -3.939 0.775", "H 1.811 -0.333 3.083", "H 0.447 -0.178 2.368", "H -0.526 -1.912 1.507", "H 0.942 1.530 -0.554", "H 1.824 0.291 0.805", "H 1.575 -0.463 -0.557"]}, "notes_on_the_results": {"doubts": ["For saddle 2: the surface is so flat that the vibrations don't confirm it as a saddle."]}, "run_times": ["search by a learned potential (OrbMol-v2) plus a model of solvation (24 atoms): 788 s on 32 vCPUs (AMD EPYC).", "convergence of saddles, with the descents to their ends, by B3LYP-D4 in C-PCM water, in PySCF, 5 runs (24 atoms): 538 to 1,994 s each on 8 vCPUs (AMD EPYC).", "relaxation of the lowest candidates by B3LYP-D4 in C-PCM water, in PySCF, 4 runs (24 atoms): 261 to 370 s each on 8 vCPUs (AMD EPYC, Intel Xeon).", "vibrations by B3LYP-D4 in C-PCM water, in PySCF, 7 runs (24 atoms): 555 to 813 s each on 16 vCPUs (AMD EPYC, Intel Xeon).", "search by a learned potential (OrbMol-v2) plus a model of solvation, 2 runs (11 to 13 atoms): 97 to 417 s each on 16 vCPUs (AMD EPYC).", "relaxation of the lowest candidates by B3LYP-D4 in C-PCM water, in PySCF, 5 runs (3 to 13 atoms): 17 to 236 s each on 4 vCPUs (AMD EPYC).", "vibrations by B3LYP-D4 in C-PCM water, in PySCF, 5 runs (3 to 13 atoms): 7 to 245 s each on 4 vCPUs (AMD EPYC).", "search by a learned potential (OrbMol-v2) plus a model of solvation, 3 runs (3 to 8 atoms): 10 to 142 s each on 4 vCPUs (AMD EPYC).", "def2-TZVPD single points in PySCF, in four functionals in SMD water, and in ωB97M-V also in C-PCM and a vacuum, 12 runs (3 to 24 atoms): 18 to 798 s each on 4 vCPUs (AMD EPYC, Intel Xeon)."]}